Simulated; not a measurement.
{"formula": "CsTlCaBr6", "space_group": "P312", "property": "effective masses", "method": {"name": "r²SCAN+rVV10 without spin–orbit coupling or phonons, as the bare bands' conductivity masses, averaged over each edge's carriers at 300 K", "program": "The DFT code and BoltzTraP2 26.3.1", "known_error": "We have no test on bands as narrow as its holes', whose masses depend strongly on the functional, and whose real carriers often hop as small polarons, while in our tests the electrons' masses of 12 semiconductors were 8% off HSE06's."}, "notes": ["A carrier's mass is the harmonic mean over directions.", "The distance to the next band is the least at one k-point, among the states within 0.1 eV of the edge.", "A density-of-states mass gives the effective density of states at 300 K, and can lie under the conductivity mass where a band isn't parabolic.", "Spin–orbit coupling on its heavy atoms can change the masses markedly.", "Coordinates of k are in the reciprocal axes of the conventional cell.", "The remaining notes are on the crystal's structure and ground state.", "The gap of a halide in r²SCAN+rVV10 is typically 25 to 35% too narrow, by our tests.", "With spin–orbit coupling a gap in r²SCAN+rVV10 is usually too narrow, so it needn't be nearer the real one than the gap without."], "values": {"electron_mass_mₑ": 1.1, "electron_masses_by_direction_mₑ": {"in the ab plane": 1.1, "along c": 1.2}, "electron_density_of_states_mass_mₑ": 0.99, "effective_density_of_conduction_states_at_300_K_per_cm3": 2.5e+19, "conduction_bottom_at": "Γ", "distance_to_the_next_conduction_band_eV": 3.81, "hole_mass_mₑ": 7.6, "hole_masses_by_direction_mₑ": {"in the ab plane": 5.4, "along c": 38}, "hole_density_of_states_mass_mₑ": 11, "effective_density_of_valence_states_at_300_K_per_cm3": 9.3e+20, "valence_top_at": "near k = (0, 0, 0.4)", "distance_to_the_next_valence_band_eV": 0.0}, "structure": {"cell": {"a": 7.29, "c": 7.891}, "sites": [["Cs", "1a", 0, 0, 0], ["Tl", "1d", "1/3", "2/3", 0.5], ["Ca", "1f", "2/3", "1/3", 0.5], ["Br", "6l", 0.0119, 0.3774, 0.2929]], "relaxed_in": "r²SCAN+rVV10", "starting_structure": "a calculated one from the Alexandria database"}, "ground_state": {"method": "r²SCAN+rVV10", "program": "dft", "energy_above_hull_meV_per_atom": 49, "magnetic_order": "none"}, "run_times": {"this_property": ["r²SCAN+rVV10 single point with band energies, 2 runs (9 atoms, 48 k-points): 7 s (bands at 1 k-point) and 23 s (bands at 33 k-points) on 4 vCPUs (Intel Xeon).", "r²SCAN+rVV10 single point with band energies, 4 runs (9 atoms, 48 k-points): from 7 s (bands at 169 k-points) to 23 s (bands at 320 k-points) on 16 vCPUs, summing to 63 s.", "BoltzTraP2, band interpolation and Boltzmann transport (9 atoms, 9 bands, 278 irreducible k-points): 6 s on 4 vCPUs (AMD EPYC).", "Together these used 19 vCPU-minutes."]}}